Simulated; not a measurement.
{"formula": "CdSnSbP", "space_group": "Cc", "property": "quasiparticle band gap", "method": {"name": "G₀W₀ from HSE06, without phonons or spin–orbit coupling, but for the values that name the coupling", "program": "dft", "known_error": "In our tests on six crystals whose gaps in r²SCAN are too narrow to start from, G₀W₀ from HSE06 without spin–orbit coupling was 0.1 to 0.5 eV wider than the measured gap."}, "notes": ["For the gap with spin–orbit coupling, each band edge is moved as the coupling moves it in r²SCAN.", "The DFT code gives the quasiparticle levels, and our own scripts extrapolate them in plane waves and k-points and interpolate them onto a denser mesh of k-points.", "Coordinates of k are in the reciprocal axes of the conventional cell."], "values": {"band_gap_eV": 0.66, "gap_type": "direct", "valence_top_at": "Γ", "conduction_bottom_at": "Γ", "least_direct_gap_eV": 0.66, "numerical_error_eV": 0.07, "quasiparticle_weight_at_valence_top": 0.76, "quasiparticle_weight_at_conduction_bottom": 0.77, "gap_between_the_same_states_in_HSE06_eV": 0.59, "gap_between_the_same_states_with_bare_exchange_eV": 4.9, "band_gap_with_spin_orbit_eV": 0.61, "valence_top_with_spin_orbit_at": "near k = (0, 0, 0.01)", "conduction_bottom_with_spin_orbit_at": "near k = (0, 0, 0.01)", "least_direct_gap_with_spin_orbit_eV": 0.61}, "structure": {"cell": {"a": 8.801, "b": 8.81, "c": 7.432, "beta": 125.24}, "sites": [["Cd", "4a", 0, 0.1485, 0], ["Sn", "4a", 0.0355, 0.3877, 0.5012], ["Sb", "4a", 0.1457, 0.121, 0.7504], ["P", "4a", 0.1446, 0.3806, 0.251]], "relaxed_in": "r²SCAN+rVV10", "starting_structure": "a calculated one from the Open Quantum Materials Database"}, "ground_state": {"method": "r²SCAN+rVV10", "program": "dft", "energy_above_hull_meV_per_atom": 20, "band_gap_eV": 0.3, "band_gap_with_spin_orbit_eV": 0.23, "magnetic_order": "none"}, "notes_on_the_results": {"notes": ["On 48 k-points, with the screening and the empty bands cut off at 100 eV, G₀W₀'s gap is an unconverged 0.69 eV. Extrapolating the mesh, from 24 and 48 points, changes that by +0.04 eV. Extrapolating the basis, by runs with harder PAW files and cutoffs of up to 260 eV on a coarser mesh, and by a remainder that is fitted to higher cutoffs in small cells, changes it by −0.08 eV. The numerical error is about ±0.07 eV, mostly from the basis.", "With the coupling, r²SCAN's least direct gap is 0.24 eV. Its bands are taken not to be inverted, since the states on the gap's two sides don't exchange their weights on the elements."]}, "run_times": {"this_property": ["G₀W₀@HSE06 quasiparticle energies with their ground state, 4 runs (8 atoms): from 14 s (2 k-points, 643 bands, 105 eV screening cutoff) to 80 s (2 k-points, 2,308 bands, 260 eV screening cutoff) on 16 vCPUs, summing to 2.6 min.", "G₀W₀@HSE06 quasiparticle energies with their ground state (8 atoms, 48 k-points, 588 bands, 100 eV screening cutoff): 2.5 min on 60 vCPUs (Intel Xeon).", "G₀W₀@HSE06 quasiparticle energies with their ground state (8 atoms, 2 k-points, 588 bands, 100 eV screening cutoff): 14 s on 4 vCPUs (AMD EPYC).", "r²SCAN+rVV10 single point with band energies (8 atoms, 100 k-points, bands at 20 k-points): 3 s on one H100 GPU.", "r²SCAN single point, 2 runs (8 atoms): 9 s (36 k-points) and 16 s (180 k-points) on 4 vCPUs (Intel Xeon 6975P-C).", "r²SCAN single point with band energies, 6 runs (8 atoms): from 6 s (75 k-points, bands at 7 k-points) to 52 s (100 k-points, bands at 177 k-points) on 4 vCPUs, summing to 1.7 min.", "r²SCAN+SOC single point with band energies, 2 runs (8 atoms, 75 k-points): 10 s (bands at 7 k-points) and 39 s (with a search for the band edges over many further k-points) on 16 vCPUs.", "r²SCAN+rVV10 single point with band energies (8 atoms, 100 k-points, bands at 2 k-points): 13 s on 4 vCPUs (AMD EPYC).", "Together these used 3.6 vCPU-hours and 3 s of an H100."]}}